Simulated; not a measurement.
{"formula": "ZrRh2Ag", "space_group": "P4/mmm", "property": "optical response and colour of a metal", "method": {"name": "r²SCAN", "program": "dft", "known_error": "In our tests on 21 metals, its reflectance near 633 nm missed the measured one by 4 percentage points in the median, but by 19 to 28 in copper, TiN and AuAl₂, and in an earlier test by 38 in VN."}, "notes": ["The spectrum is that of independent particles, without local fields or spin–orbit coupling. The free electrons' damping isn't calculated, but taken as 0.1 eV. The transitions between bands are smeared by 0.1 eV, and their lifetimes, which would smooth peaks and dips, are left out.", "A reflectance is a flat surface's at normal incidence, and the colour is that of its mirror reflection in daylight. They and ε are means over polarisations. The film is free-standing and has that mean ε, and the sunlight is AM1.5G. The sphere is far smaller than the wavelength, and a value for a range is a mean over photon energy.", "r²SCAN puts the filled d bands of Ag too high, so any transitions from them begin too low, in a true metal by some tenths of an eV.", "The lowest plasmon is taken as the first energy at which ε₁ rises through zero with an ε₂ under 2, or under 5 if that zero is sharp. The strongest peak of energy loss can lie far higher. Over 8 eV ε₁ often grazes zero, so the plasmon can be many eV wide, and another zero could have counted. Its energy hasn't been tested against measurement."], "values": {"unscreened_plasma_energy_of_free_electrons_eV": 4.26, "least_unscreened_plasma_energy_over_polarisations_eV": 3.72, "polarisation_of_plasmon_and_onset": "across c", "lowest_plasmon_eV": 9.54, "interband_onset_eV": null, "reflectance_percent": {"450 nm": 64, "550 nm": 60, "633 nm": 55, "650 nm": 54}, "permittivity_at_633_nm": {"ε1": 24, "ε2": 29}, "interband_ε2": {"0.5 eV": 24, "0.75 eV": 28, "1 eV": 26, "1.25 eV": 15, "1.5 eV": 13, "2 eV": 31, "3 eV": 25, "5 eV": 6.8}, "colour_CIELAB": {"L*": 81, "a*": -1, "b*": -4, "C*": 4}, "sunlight_absorbed_by_an_opaque_piece_percent": 43, "daylight_through_a_10_nm_film_percent": 10, "width_of_hyperbolic_range_eV": 0.0, "absorption_of_a_small_sphere_in_water_um2_per_um3": {"400 to 700 nm": 7.1, "700 to 1350 nm": 4.4}, "mean_interband_ε2_from_800_to_2500_nm": 21}, "structure": {"cell": {"a": 4.133, "c": 3.737}, "sites": [["Zr", "1a", 0, 0, 0], ["Rh", "2e", 0, 0.5, 0.5], ["Ag", "1c", 0.5, 0.5, 0]], "relaxed_in": "r²SCAN", "starting_structure": "a calculated one from the Alexandria database"}, "ground_state": {"method": "r²SCAN", "program": "dft", "energy_above_hull_meV_per_atom": 84, "magnetic_order": "none"}, "notes_on_the_results": {"notes": ["The free electrons' plasma energy is 4.26 eV (4.5 across c and 3.7 along c). The plasmon is given for light polarised across c, where the crystal conducts best. That polarisation's ε₁ first rises through zero at 1.29 eV, but with an ε₂ of 14 that is too damped to count as a plasmon. The lowest zero that is sharp, or has little loss, is the plasmon at 9.54 eV.", "Up to 8 eV, the mean ε₂ of the transitions between bands has a local peak of 39 at 2.5 eV. For light polarised across c, the ε₂ of the transitions between bands is already over 1 at 0.3 eV, the lowest energy that is looked at, so no onset is given. A clear window, in which it stays under 1 just above the plasmon, is looked for only where the plasmon lies under 5 eV.", "At 633 nm, depending on the polarisation, it reflects 53% across c and 59% along c, a contrast of 5 points by the unrounded values.", "Between 0.5 and 5 eV, a small sphere of it in water absorbs with its most prominent peak at 1.29 eV, where its cross-section for each volume is 6.8 μm² per μm³ and ε is −0.05 + 14i for the polarisation that absorbs most. By 5 eV that cross-section has risen further, to 68. The sphere's plasmon needs ε₁ near −3.5 and a small ε₂.", "From 0.64 eV to 1.29 eV, ε₁ is negative for one polarisation and positive for another. But to count as hyperbolic it has to be larger in size than ε₂ in both, and no such range is 0.05 eV wide. Within that stretch it comes nearest at 1.12 eV, where ε is −8.7 + 24i across c and 20 + 20i along c."]}, "run_times": {"this_property": ["r²SCAN single point with independent-particle optics (4 atoms, 896 k-points, 448-point k-mesh for the optics, 68 bands, k·p interpolation between the k-points): 31 s on 4 vCPUs (AMD EPYC)."]}}